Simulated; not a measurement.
{"formula": "RuIr3O8", "space_group": "Immm", "property": "band gap", "method": {"name": "HSE06, without phonons or spin–orbit coupling", "program": "dft", "known_error": "In our tests HSE06 left no gap in two magnets that are measured to have one of about 1 eV or more."}, "notes": ["The calculation keeps the crystal's symmetry, so it could miss a gap that needs orbitals or charges to order, or atoms to pair.", "Spin–orbit coupling, which is left out, can open a gap in a partly filled 4d or 5d shell.", "An atomic sphere holds only a third to three quarters of a 4d or 5d ion's spin.", "The remaining notes are on the crystal's structure and ground state.", "Without a U, r²SCAN can turn an insulating oxide or halide with moments into a metal.", "The magnetic orders were compared without spin–orbit coupling, which is strong on Ru, and can change which is lowest.", "r²SCAN can give a metal moments that are too large, or that the real one lacks, and can choose the wrong order."], "caution": "Some of these results are doubtful; see the notes after them.", "values": {"band_gap_eV": 0.0, "sizes_of_the_largest_moments_within_atomic_spheres_μB": {"Ru": 1.0, "Ir": 0.34, "O": 0.1}}, "structure": {"cell": {"a": 6.301, "b": 6.342, "c": 6.346}, "sites": [["Ru", "2a", 0, 0, 0], ["Ir", "2b", 0, 0.5, 0.5], ["Ir", "4f", 0.2509, 0.5, 0], ["O", "4i", 0, 0, 0.3077], ["O", "4j", 0.5, 0, 0.3081], ["O", "8n", 0.2493, 0.1918, 0]], "relaxed_in": "r²SCAN", "starting_structure": "an ordered model of a disordered alloy, made by putting other elements into a structure from the Materials Project or the Crystallography Open Database and relaxing it with the learned potential PET-OMat"}, "ground_state": {"method": "r²SCAN", "program": "dft", "energy_above_hull_meV_per_atom": 0, "band_gap_eV": 0.0, "band_gap_with_spin_orbit_eV": 0.0, "magnetic_order": "ferromagnetic"}, "notes_on_the_results": {"notes": ["Neither spin has a gap at the Fermi level in HSE06.", "HSE06's run for the gap ends with other moments than the ground state's: the net moment per formula unit goes from 0.52 to 1.02 μB and some moments are opposed to the others."]}, "run_times": {"this_property": ["HSE06 single point with band energies, 2 runs (12 atoms, 108 k-points, bands at 8 k-points, spin-polarised): 2.5 to 4.5 min each on 16 vCPUs (AMD EPYC).", "PBEsol+U single point, 6 runs (12 atoms, 3×3×3 k-mesh, spin-polarised): 4 to 9 s each on 4 vCPUs, summing to 34 s.", "PBEsol+U search for the lowest filling of the orbitals (12 atoms, 3×3×3 k-mesh, spin-polarised, light settings): 16 s on 4 vCPUs (AMD EPYC 9R45).", "Together these used 1.9 vCPU-hours."]}}